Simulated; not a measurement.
{"step": "SiH4* → SiH3* + H*", "covered_by": "CH3O*, 12 in the cell, or 7.8 a nm²", "face": "NbSi₂(10-12)", "about": "Part of a network of reactions for the thermal atomic layer deposition of NbSi2 on itself. The slab was cut from the crystal at rev-vdW-DF2's lattice (a = 4.810, c = 6.607 Å), and is 7.6 Å thick, with its lowest 52% of atoms held and Si outermost. In rev-vdW-DF2 it had the lowest surface energy, by only 1 to 3%, of 24 endings of 6 low-index faces that aren't polar, each in its smallest cell, at chemical potentials midway between those of the film's equilibria with its two neighbouring solids. In rev-vdW-DF2's tests of this slab with Cl, CO and an adatom, a finer k-mesh than the energies' moved an energy of adsorption by up to 0.006 eV (0.5%), a wider cell (where the site was the same) by 0.01 eV (1.0%), and more held layers by 0.03 eV (2.5%), where the percentages are of those energies' mean size.", "method": "Plane-wave PAW DFT in our DFT code. rev-vdW-DF2 made the structures and vibrations, from starts that learned potentials proposed, and r²SCAN+rVV10, optB88-vdW and RPBE are single points on those structures. optB88-vdW is close kin to rev-vdW-DF2, so their agreement shows little. RPBE has no dispersion, so it binds large fragments too weakly, to the slab and to each other. A star marks what is adsorbed. Energies are electronic, with no zero-point energy unless they say so. PET-MAD ran with D3 dispersion. The slab is Nb27Si60, with its lowest 45 atoms held, in a cell of 1.53 nm² by 25 Å, with a dipole correction. Its k-mesh is 2×2 shifted for structures and 3×3 shifted for energies, which are extrapolated from a Gaussian smearing of 0.2 eV. Each energy had a search for lower electronic states. rev-vdW-DF2's also tested for a magnet, and the other methods have spin only where it found one. In a bond or a structure the slab's atoms are marked (s) and the layer's (l), and z is from the slab's highest atom under the layer alone. Atoms count as bonded within 1.22 times the sum of their covalent radii plus 0.1 Å, and hollows of different stacking aren't told apart. Wavenumbers are with the slab held still, so by the reduced mass the stretch of a bond to one of its atoms is too low, by up to about half where that atom is much the lighter. The layer is held still too, so the stretch of a heavy atom's bond to one of its light atoms can be several times too low. The layer's copies are spectators, and whatever the equation names is added to them. Every structure has that same count, which stay whole on the slab but are arranged anew, and its energy is taken against the layer alone, as its own search arranged it, which needn't be the lowest way. What is added can squeeze the spectators into the rest of a small cell, which can cost more than on a wide face at this coverage. Only a metal atom that is added, bare or in a complex, may bond to spectators, and not if one of its ligands is their like. Any other bond to one counts as another species, and so as another step. Whether such a layer would form, or last at a process's temperature, isn't tested here. Each reactant and product is at its lowest found, in a cell of its own with the whole layer. But SiH4* was sought by landing the free molecule, so a lower form may lie behind a barrier. A path may pass through such a form, and the values still count from the given one.", "the_layer_alone_in_rev-vdW-DF2": {"copies_by_their_bonds": {"O to 1 Nb and 1 Si": 9, "O to 1 Si": 3}, "it_rebuilds_the_face": "It moves atoms of the slab by up to about 1.1 Å."}, "search": "The learned potential PET-MAD began 18 scans and 40 guesses with the bonds half made, tried tops in 64 further arrangements of the spectators, and refined the lowest. DFT tried 3 of its lowest paths, and a lower one may exist. Moves between sites, of the spectators too, are taken to be faster than the step.", "known_errors": ["Against 15 barriers of small molecules on Ru, Rh, Ir and NiAl, derived from measurements (three are those of functionals that match molecular beams, one of them RPBE), the mean absolute error was 0.41 eV (46% of the mean size) in rev-vdW-DF2, 0.50 (55%) in r²SCAN+rVV10, 0.35 (39%) in optB88-vdW and 0.16 (18%) in RPBE. On average rev-vdW-DF2 put the 7 from the gas 0.56 eV (77%) too low, the 5 splittings on the surface 0.29 eV (31%) too low and the 3 recombinations 0.28 eV (22%) too high. In rev-vdW-DF2, 29 differences between them of over 0.2 eV (0.87 on average) were 58% off, and 86% had the right sign. So rev-vdW-DF2 missed our pass mark (0.2 eV and 25%, with differences under 50% off and 85% right in sign). RPBE met it. Trends between faces are barely tested. No measured case had a halogen, a precursor or a large ligand, or was on Mo or a silicide.", "That check is of clean faces. Among spectators only two values were checked, water's binding among O on Ru and CO's barrier to burning among O on Rh (with 0.44 of a layer, against the measured 0.5), and the mean absolute error was 0.18 eV (20% of the mean size) in rev-vdW-DF2, 0.33 (37%) in r²SCAN+rVV10, 0.18 (21%) in optB88-vdW and 0.27 (30%) in RPBE. These are too few for a pass.", "A lower arrangement may exist. A fragment that is no step's reactant has seldom had such a start.", "Of 161 random states and tops on covered faces, a search twice as long from another seed found one lower by over 0.1 eV for 29 (18%), by 1.12 eV at most, and only a higher one for 25. It found one for 1 of the 2 that had none.", "In 14 random cases with no spin in the narrower cells, VASP's r²SCAN+rVV10 gave the saddles' heights over their two ends within 0.008 eV of this program's on average (1.0% of their mean size), and 0.04 eV at worst."], "outcome": "In DFT a rough band between a minimum of the reactants and one of the products showed no saddle above both, so the top is the highest minimum on it.", "top_above_the_reactants_eV": {"covered": {"rev-vdW-DF2": 0.55, "r²SCAN+rVV10": 0.53, "optB88-vdW": 0.74, "RPBE": 1.21, "range": "0.68 eV, 90% of their mean size (0.21 eV without RPBE)"}, "clean": {"rev-vdW-DF2": 0.03, "r²SCAN+rVV10": 0.04, "optB88-vdW": 0.05, "RPBE": 0.04}}, "top_above_the_free_molecule_eV": {"covered": {"rev-vdW-DF2": 0.36, "r²SCAN+rVV10": 0.35, "optB88-vdW": 0.48, "RPBE": 1.3, "range": "0.95 eV, 153% of their mean size (0.13 eV without RPBE)", "signs": "agree"}, "clean": {"rev-vdW-DF2": -0.82, "r²SCAN+rVV10": -0.87, "optB88-vdW": -0.64, "RPBE": -0.18}}, "top_above_the_products_eV": {"covered": {"rev-vdW-DF2": 0.43, "r²SCAN+rVV10": 0.52, "optB88-vdW": 0.39, "RPBE": 0.4, "range": "0.13 eV, 30% of their mean size (0.13 eV without RPBE)"}, "clean": {"rev-vdW-DF2": 0.54, "r²SCAN+rVV10": 0.65, "optB88-vdW": 0.64, "RPBE": 0.54}}, "reaction_energy_eV": {"covered": {"rev-vdW-DF2": 0.11, "r²SCAN+rVV10": 0.02, "optB88-vdW": 0.35, "RPBE": 0.81, "range": "0.79 eV, 245% of their mean size (0.33 eV without RPBE)", "signs": "too near zero to tell"}, "clean": {"rev-vdW-DF2": -0.51, "r²SCAN+rVV10": -0.61, "optB88-vdW": -0.59, "RPBE": -0.5}}, "rise_of_the_top_from_the_clean_face_eV": {"rev-vdW-DF2": 1.19, "r²SCAN+rVV10": 1.23, "optB88-vdW": 1.11, "RPBE": 1.48, "range": "0.37 eV, 30% of their mean size (0.12 eV without RPBE)", "signs": "agree"}, "rates": {"about": "By transition-state theory, at kT/h over the highest in free energy of the top and the two sides, with no tunnelling, diffusion or count of equivalent paths. Where two fragments meet, a constant is per site, and is to be multiplied by both coverages. The adsorbate's atoms vibrate harmonically on a rigid slab, with imaginary modes and those under 50 cm⁻¹ raised to that, which understates the entropy of what is loosely bound. They leave out the layer's own vibrations and the entropy of its arrangements.", "°C": [200, 300, 400], "forward": {"rev-vdW-DF2_zero_point_change_to_the_top_eV": 0.03, "rev-vdW-DF2_prefactor_over_the_top_at_300_°C_per_s": "1.1e+10", "log10_rate_constant_per_s": {"rev-vdW-DF2": [4.0, 5.0, 5.7], "r²SCAN+rVV10": [4.1, 5.1, 5.8], "optB88-vdW": [2.0, 3.3, 4.3], "RPBE": [-3.1, -0.9, 0.7], "range": [7.2, 6.0, 5.1], "range_without_RPBE": [2.1, 1.8, 1.5]}}, "backward": {"rev-vdW-DF2_zero_point_change_to_the_top_eV": 0.01, "rev-vdW-DF2_prefactor_over_the_top_at_300_°C_per_s": "1.1e+13", "log10_rate_constant_per_s": {"rev-vdW-DF2": [8.2, 9.1, 9.8], "r²SCAN+rVV10": [7.3, 8.4, 9.2], "optB88-vdW": [8.7, 9.5, 10.1], "RPBE": [8.6, 9.4, 10.0], "range": [1.4, 1.1, 0.9], "range_without_RPBE": [1.4, 1.1, 0.9]}}, "from_the_gas": {"about": "Of an ideal gas that is trapped at every collision, and then either leaves or takes this step, on 15 sites a nm². It assumes a free way to where the path begins, which may be a ready hole in the layer, so the real chance may be orders of magnitude lower.", "collisions_per_site_and_s_at_10_Pa": [14000.0, 13000.0, 12000.0], "log10_chance_per_collision_if_the_way_in_is_free": {"rev-vdW-DF2": [-8.0, -7.1, -6.5], "r²SCAN+rVV10": [-7.9, -7.0, -6.4], "optB88-vdW": [-9.2, -8.1, -7.3], "RPBE": [-18.0, -15.4, -13.5], "range": [10.1, 8.4, 7.1], "range_without_RPBE": [1.3, 1.1, 0.9]}}}, "in_rev-vdW-DF2": {"apart": {"SiH4*": "it lies clear of the slab", "H*": "H to 1 Nb and 1 Si", "SiH3*": "Si to 2 Nb and 2 Si; H to 1 Nb"}, "along_the_path": {"before": {"eV_against_the_top_on_the_structures_mesh": 0.0, "parting_Si1–H3_Å": 1.85, "bonded": "Si to 2 Nb and 1 Si; H to 1 Nb (×2)"}, "top": {"eV_against_the_top_on_the_structures_mesh": 0.0, "parting_Si1–H3_Å": 1.85, "bonded": "Si to 2 Nb and 1 Si; H to 1 Nb (×2)"}, "after": {"eV_against_the_top_on_the_structures_mesh": -0.09, "parting_Si1–H3_Å": 2.65, "bonded": "Si to 2 Nb and 1 Si; H to 1 Nb and 1 Si; H to 1 Nb"}}, "at_the_top": {"bonds_to_the_slab_Å": {"Si1–Nb(s)": [2.52, 2.89], "Si1–Si(s)": [2.65], "H3–Nb(s)": [1.84], "H4–Nb(s)": [1.93]}, "own_bonds_Å": {"Si1–H2": 1.5, "Si1–H3": 1.85, "Si1–H4": 1.62, "Si1–H5": 1.5}, "bader_charge_e": -0.55, "bader_charges_e": {"Si1": 1.75, "H2": -0.64, "H3": -0.41, "H4": -0.6, "H5": -0.66}, "work_function_eV": {"the_layer_alone": 2.75, "with_it": 3.02}, "wavenumbers_cm-1": "189 229 310 468 500 580 605 711 796 988 1347 1541 1640 2099 2137", "to_the_nearest_spectators_Å": ["H5–H(l) 1.85", "Si1–H(l) 2.70", "Si1–H(l) 3.05"], "structure_Å": "Si1 0.00 0.00 0.61; H2 -1.20 -0.28 1.47; H3 -0.40 1.71 0.02; H4 0.49 -1.55 0.52; H5 0.95 0.38 1.71; Nb(s) -0.09 1.05 -1.68; Nb(s) 1.31 -1.83 -1.20; Si(s) 2.25 0.50 -0.69; H(l) 2.15 1.67 2.28; H(l) 0.07 2.20 2.17; H(l) 2.26 -1.51 1.98"}}, "notes": ["SiH4* is bound differently on the clean face (Si to 2 Nb and 1 Si; H to 1 Nb (×2)), so the two faces' values are of unlike states."], "doubts": ["Some of these results are doubtful; see the notes after them."], "notes_on_the_results": {"doubts": ["SiH4*, with the layer, moves an atom of the slab by about 1.07 Å, so it doesn't simply lie on the face as that was cut.", "In rev-vdW-DF2 1 of 5 starts of SiH4* didn't stay as they were. The lowest of those became SiH3* + H*, 0.42 eV above the given state, which may be short-lived.", "On PET-MAD 16 of 112 starts of SiH4* broke up, so it may split where it reaches the slab, as most of those starts put it in a ready hole in the layer. Its state is only the lowest that stayed whole.", "In rev-vdW-DF2 1 of 2 starts of SiH4* on the clean face didn't stay as they were. The lowest of those became SiH3* + H*, 0.02 eV below the given state, which may be short-lived.", "H*, with the layer, moves an atom of the slab by about 1.09 Å, so it doesn't simply lie on the face as that was cut.", "SiH3*, with the layer, moves an atom of the slab by about 1.08 Å, so it doesn't simply lie on the face as that was cut.", "The top, with the layer, moves an atom of the slab by about 1.17 Å, so it doesn't simply lie on the face as that was cut.", "Another path has a saddle in rev-vdW-DF2, at +0.29 eV from this top."]}, "run_times": ["a search for a fragment's layers with the learned potential PET-MAD (197 atoms): 9,747 s on 16 vCPUs (AMD EPYC).", "anneals by molecular dynamics, and relaxations with a learned potential, and not DFT (147 atoms): 68 s on one shared H100.", "relaxations with a learned potential, and not DFT (147 atoms): 2 s on one shared H100.", "rev-vdW-DF2 relaxation of a slab in our DFT code, 5 runs (147 atoms): 159 to 349 s each on 16 vCPUs (AMD EPYC).", "rev-vdW-DF2 single point on a slab in our DFT code, with a search for lower electronic states, 3 runs (147 to 152 atoms): 52 to 472 s each on 16 vCPUs (AMD EPYC).", "a search for a fragment's poses with the learned potential PET-MAD (92 atoms): 183 s on 16 vCPUs (AMD EPYC).", "a search for a step's saddles with the learned potential PET-MAD, 2 runs (92 to 152 atoms): 335 to 3,017 s each on 16 vCPUs (AMD EPYC, Intel Xeon).", "a search for a fragment's poses among spectators with the learned potential PET-MAD (152 atoms): 4,013 s on 16 vCPUs (Intel Xeon).", "rev-vdW-DF2 search for a saddle and its ends in our DFT code, with the learned potential PET-MAD choosing the steps (152 atoms): 5,607 s on 16 vCPUs (Intel Xeon).", "r²SCAN+rVV10 single point on a slab in our DFT code, with a search for lower electronic states, 2 runs (147 to 152 atoms): 360 to 479 s each on 16 vCPUs (AMD EPYC, Intel Xeon).", "optB88-vdW single point on a slab in our DFT code, with a search for lower electronic states, 2 runs (147 to 152 atoms): 59 to 86 s each on 16 vCPUs (AMD EPYC).", "RPBE single point on a slab in our DFT code, with a search for lower electronic states, 2 runs (147 to 152 atoms): 40 to 70 s each on 16 vCPUs (AMD EPYC).", "rev-vdW-DF2 force constants of an adsorbate by finite differences in our DFT code (152 atoms): 665 s on 16 vCPUs (Intel Xeon)."]}